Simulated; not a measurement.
{"formula": "Rb2U3O8(IO3)4", "space_group": "P-1", "property": "spin–orbit splittings at the band edges", "method": {"name": "r²SCAN with spin–orbit coupling", "program": "dft", "known_error": "In our tests on 11 semiconductors with no atom heavier than tellurium, r²SCAN's split-off energies were typically 5% under the measured ones (in Carrier and Wei, arXiv:cond-mat/0403409), while its gaps are usually too narrow, and its spin splittings have had only one test against measurement (Sakano et al., arXiv:1205.3005)."}, "notes": ["The bands, and so the gap, were made self-consistent with spin–orbit coupling, with no atom moved.", "The crystal has an inversion, which with time reversal keeps every level twofold, so no band's spins are split.", "Coordinates of k are in the reciprocal axes of the conventional cell.", "The remaining notes are on the crystal's structure and ground state.", "Where empty 5f levels set the gap, that in r²SCAN can be far narrower than a hybrid functional's, and we haven't tested it against measurement.", "With spin–orbit coupling a gap in r²SCAN is usually too narrow, so it needn't be nearer the real one than the gap without."], "structure": {"cell": {"a": 7.079, "b": 8.012, "c": 9.163, "alpha": 91.17, "beta": 104.8, "gamma": 91.85}, "sites": [["Rb", "2i", 0.2449, 0.593, 0.8482], ["U", "1a", 0, 0, 0], ["U", "2i", 0.4508, 0.0798, 0.8063], ["I", "2i", 0.1227, 0.8014, 0.3784], ["I", "2i", 0.2981, 0.3496, 0.4397], ["O", "2i", 0.0491, 0.2131, 0.0686], ["O", "2i", 0.0493, 0.2847, 0.4438], ["O", "2i", 0.1092, 0.1092, 0.7146], ["O", "2i", 0.099, 0.6009, 0.2854], ["O", "2i", 0.2278, 0.9147, 0.2391], ["O", "2i", 0.3089, 0.9845, 0.9858], ["O", "2i", 0.3506, 0.5228, 0.5746], ["O", "2i", 0.426, 0.87, 0.7267], ["O", "2i", 0.4309, 0.1882, 0.5581], ["O", "2i", 0.4724, 0.2932, 0.8782]], "relaxed_in": "r²SCAN", "starting_structure": "a measured one from the Crystallography Open Database"}, "values": {"r²SCAN_gap_without_the_coupling_eV": 2.36, "r²SCAN_gap_with_the_coupling_eV": 1.92, "valence_top_at": "zone-boundary point k = (0, 0, 0.5)", "conduction_bottom_at": "zone-boundary point k = (−0.5, 0.5, 0.5)", "valence_spin_splitting_meV": 0, "valence_spin_splitting_coefficient_α_eV_Å": 0, "conduction_spin_splitting_meV": 0, "conduction_spin_splitting_coefficient_α_eV_Å": 0}, "ground_state": {"method": "r²SCAN", "program": "dft", "energy_above_hull_meV_per_atom": 0, "magnetic_order": "none"}, "notes_on_the_results": {"notes": ["Without the coupling, neither edge is a threefold level that lies clear of the other bands, so no split-off energy is given."]}, "run_times": {"this_property": ["r²SCAN+SOC single point with band energies (29 atoms, 24 k-points, with a search for the band edges over many further k-points): 63 min on 16 vCPUs (AMD EPYC)."]}}